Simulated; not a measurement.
{"formula": "C11H14ClN3O", "space_group": "P2_1", "property": "effective masses", "method": {"name": "r²SCAN+rVV10 without spin–orbit coupling or phonons, as the bare bands' conductivity masses, averaged over each edge's carriers at 300 K", "program": "The DFT code and BoltzTraP2 26.3.1"}, "notes": ["A carrier's mass is the harmonic mean over directions.", "The distance to the next band is the least at one k-point, among the states within 0.1 eV of the edge.", "Values are capped at 50 mₑ. A heavier mass is only rough, and the interpolation's noise can make it far too light.", "Coordinates of k are in the reciprocal axes of the conventional cell.", "The remaining notes are on the crystal's structure and ground state.", "In a crystal of molecules, the gap in r²SCAN+rVV10 was typically 35 to 45% narrower than by G₀W₀ in our tests."], "caution": "Some of these results are doubtful; see the notes after them.", "structure": {"cell": {"a": 7.446, "b": 5.2, "c": 14.279, "beta": 102.22}, "sites": [["C", "2a", -0.0148, 0.0183, 0.3361], ["C", "2a", 0.0109, 0.2373, 0.3969], ["C", "2a", 0.1377, 0.8703, 0.3273], ["C", "2a", 0.1838, 0.3124, 0.448], ["C", "2a", 0.2075, 0.5, 0.7049], ["C", "2a", 0.2973, 0.2928, 0.771], ["C", "2a", 0.2891, 0.7032, 0.6684], ["C", "2a", 0.3671, 0.3675, 0.8763], ["C", "2a", 0.3094, 0.9452, 0.3775], ["C", "2a", 0.3326, 0.1633, 0.437], ["C", "2a", 0.5164, 0.5711, 0.89], ["H", "2a", 0.1118, 0.3204, 0.9098], ["H", "2a", 0.1621, 0.6351, 0.8952], ["H", "2a", 0.1218, 0.7015, 0.2816], ["H", "2a", 0.2598, 0.4752, 0.9934], ["H", "2a", 0.1843, 0.9988, 0.5688], ["H", "2a", 0.2016, 0.1332, 0.77], ["H", "2a", 0.2015, 0.4822, 0.493], ["H", "2a", 0.2212, 0.128, 0.123], ["H", "2a", 0.2929, 0.8081, 0.1376], ["H", "2a", 0.4209, 0.1934, 0.9144], ["H", "2a", 0.4162, 0.2133, 0.7473], ["H", "2a", 0.4322, 0.7572, 0.6811], ["H", "2a", 0.4293, 0.834, 0.3708], ["H", "2a", 0.4696, 0.2167, 0.4747], ["O", "2a", 0.4855, 0.7934, 0.9133], ["N", "2a", 0.2156, 0.4586, 0.9205], ["N", "2a", 0.1587, 0.8451, 0.6075], ["N", "2a", 0.3228, -0.0056, 0.1267], ["Cl", "2a", 0.0428, 0.473, 0.1137]], "relaxed_in": "r²SCAN+rVV10", "starting_structure": "a measured one from the Crystallography Open Database"}, "values": {"electron_mass_mₑ": 2.0, "electron_masses_by_direction_mₑ": {"along a": 1.2, "along b": 1.5, "normal to the ab plane": "over 50"}, "electron_density_of_states_mass_mₑ": 4.0, "effective_density_of_conduction_states_at_300_K_per_cm3": 2e+20, "conduction_bottom_at": "near k = (0.01, 0.46, 0.1)", "distance_to_the_next_conduction_band_eV": 0.0, "hole_mass_mₑ": 6.1, "hole_masses_by_direction_mₑ": {"along b": 2.1, "along a": 40, "normal to the ab plane": "over 50"}, "hole_density_of_states_mass_mₑ": 10, "effective_density_of_valence_states_at_300_K_per_cm3": 8.3e+20, "valence_top_at": "zone-boundary point k = (0, 0.5, 0.5)", "distance_to_the_next_valence_band_eV": 0.0}, "ground_state": {"method": "r²SCAN+rVV10", "program": "dft", "energy_above_hull_meV_per_atom": 136, "magnetic_order": "none"}, "notes_on_the_results": {"notes": ["Electrons, whose edge lies at a point near k = (0.01, 0.46, 0.1): 1.24 mₑ along a, 1.50 along b and 7300 normal to the ab plane, with a harmonic mean of 2.04. Their density-of-states mass, with all bands and valleys, is 4.01 mₑ. At the edge's own wavevector, the next band lies 0.04 eV higher. Among the states within 0.1 eV of the edge, that vertical distance falls to zero.", "The valence band comes within 0.02 eV of its top at a point near k = (0.01, 0.46, 0.1) too.", "Holes, whose edge lies at the zone-boundary point k = (0, 0.5, 0.5): 2.13 mₑ along b, 40.5 along a and 1000 normal to the ab plane, with a harmonic mean of 6.06. Their band comes within 0.02 eV of that edge at a point near k = (0.01, 0.46, 0.1), where the gap counts as direct. Their density-of-states mass, with all bands and valleys, is 10.3 mₑ. Two bands meet at the edge, to within 5 meV.", "The remaining notes are on the crystal's structure and ground state.", "The crystal's relaxation moved far from the starting structure.", "Its volume ends 7% smaller than in the measured structure from which it began. The calculation leaves out thermal and zero-point expansion."], "on_the_method": {"known_error": "We have no test on crystals of molecules or on bands as narrow as its holes', whose masses depend strongly on the functional, and whose real carriers often hop as small polarons."}}, "run_times": {"this_property": ["r²SCAN+rVV10 single point with band energies, 6 runs (60 atoms, 18 k-points): from 22 s (bands at 33 k-points) to 3.5 min (bands at 320 k-points) on 16 vCPUs, summing to 9.0 min.", "BoltzTraP2, band interpolation and Boltzmann transport (60 atoms, 4 bands, 415 irreducible k-points): 3 s on 4 vCPUs (AMD EPYC).", "Together these used 2.4 vCPU-hours."]}}